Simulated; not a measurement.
{"formula": "CaMgB14", "space_group": "Imma", "property": "point defect", "of": {"defect": "C on B's site", "site": ["B", "8h", 0, 0.1374, 0.3763]}, "method": {"name": "HSE06 supercell at one k-point, with the atoms held where r²SCAN left them after a search in PBEsol, and corrected for its size", "program": "VASP 6.6.1, with our DFT code for the band gap and the permittivities, and pydefect 0.10.1 for the correction"}, "notes": ["Only the nearest neighbours are listed, so longer bonds may be left out.", "A shallow level's depth isn't the hybrid's own, since the model takes its mass and permittivity from the study in r²SCAN.", "The remaining notes are on the crystal's structure and ground state.", "The gap in r²SCAN is typically 20 to 30% too narrow, by our tests."], "caution": "Some of these results are doubtful; see the notes after them.", "structure": {"cell": {"a": 5.929, "b": 10.632, "c": 8.256}, "sites": [["Ca", "4e", 0, 0.25, 0.6395], ["Mg", "4c", 0.25, 0.25, 0.25], ["B", "8h", 0, 0.0829, 0.1716], ["B", "8h", 0, 0.1374, 0.3763], ["B", "8h", 0, 0.1654, 0.973], ["B", "16j", 0.158, 0.0599, 0.8392], ["B", "16j", 0.2482, 0.0772, 0.0455]], "relaxed_in": "r²SCAN", "starting_structure": "a calculated one from the Alexandria database"}, "values": {"host_band_gap_eV": 1.77, "stable_charges": [1, 0], "transition_levels": [{"charges": "+1/0", "above_valence_band_eV": 1.74, "below_conduction_band_eV": 0.03, "kind": "shallow donor"}]}, "ground_state": {"method": "r²SCAN", "program": "our DFT code", "energy_above_hull_meV_per_atom": 22, "magnetic_order": "none"}, "notes_on_the_results": {"notes": ["Charges from +1 to −1 were calculated, in a supercell of 128 atoms whose images lie 10.2 Å apart. There, at one mean-value k-point, away from Γ, VASP relaxed twelve defect structures with PBEsol, and then, with r²SCAN, the best at each charge that the defect held. A relaxation stops, often at its first step in the second functional, once it is predicted to gain under 4 meV more in the first or 8 meV in the second, and that gain is counted. One that runs out of steps may have up to 50 meV left. The size correction (after Kumagai and Oba) uses a static permittivity of 11.5 to 12.6 by axis. Of three sites it is on the one that is lowest at a charge of +1, by 1.32 and 1.81 eV in PBEsol. Its other charges were started only there, and on another site its levels may differ. Of the five sites that B has, only three were calculated.", "VASP then ran HSE06 on two of the defect's structures and on the perfect cell, with the atoms held. Those are the states that were stable in r²SCAN or might become so, and the hybrid hasn't tested any other charge. The valence-band top is the perfect cell's highest level, moved by r²SCAN's step from its k-point to the true top, and the gap of 1.8 eV is HSE06's by our DFT code.", "As the Fermi level rises through the gap, the defect's charge goes from +1 to 0. (+1/0) is shallow: no deeper state of its electron was found, and a hydrogen-like model with a calculated band mass of 0.34 free-electron masses binds it by roughly 0.032 eV. No negative state was found to be stable in the gap.", "Counting from the valence-band top, the study from r²SCAN's energies, in the same gap, has (+1/0) shallow, about 0.032 eV from the conduction-band bottom by a hydrogen-like model.", "At a charge of +1, it has 3 B at 1.68 Å, where B had 3 B at 1.75 to 1.79 Å.", "At a charge of −1 the extra electrons spread widely from each of the search's usual starting structures that settled in PBEsol, whose conduction band lies too low. So four distorted starting structures were relaxed again at a k-point where that band lies 0.81 eV higher. None gave a settled structure with those electrons localised in the gap. A DX centre isn't ruled out."], "on_the_method": {"known_error": "Twenty donors' levels were 0.13 eV from measured ones on average, but the eight deeper than 0.1 eV were 0.3 off and the worst 1.2."}}, "run_times": {"this_property": ["Our DFT code, r²SCAN single point (32 atoms, 45 k-points): 6 s on 4 vCPUs (AMD EPYC).", "Our DFT code, HSE06 single point with band energies (32 atoms, 75 k-points, bands at 5 k-points): 2.4 min on 16 vCPUs (AMD EPYC).", "Our DFT code, r²SCAN single point with band energies (32 atoms, 75 k-points, bands at 4 k-points): 9 s on 4 vCPUs (AMD EPYC).", "Our DFT code, r²SCAN DFPT Γ-point phonons, permittivity and Born charges with their ground state (32 atoms, 72 k-points, further k-points of its own for the field's response): 73 s on 16 vCPUs (AMD EPYC).", "pydefect, finite-size charge corrections, 12 runs: 3 to 4 s each on 4 vCPUs (AMD EPYC), summing to 37 s.", "Its runs, timed or not, include those on the perfect crystal, and the semilocal search for the defect's structures."]}}